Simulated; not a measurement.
{"formula": "Na3B3O4(OH)4", "space_group": "Cc", "property": "spin–orbit splittings at the band edges", "method": {"name": "r²SCAN with spin–orbit coupling", "program": "dft", "known_error": "In our tests on 11 semiconductors with no atom heavier than tellurium, r²SCAN's split-off energies were typically 5% under the measured ones (in Carrier and Wei, arXiv:cond-mat/0403409), while its gaps are usually too narrow, and its spin splittings have had only one test against measurement (Sakano et al., arXiv:1205.3005)."}, "notes": ["The bands, and so the gap, were made self-consistent with spin–orbit coupling, with no atom moved.", "Coordinates of k are in the reciprocal axes of the conventional cell.", "The remaining notes are on the crystal's structure and ground state.", "The gap in r²SCAN is typically 20 to 30% too narrow, by our tests."], "structure": {"cell": {"a": 12.804, "b": 7.696, "c": 6.932, "beta": 98.44}, "sites": [["Na", "4a", 0, 0.0122, 0], ["Na", "4a", 0.09, 0.4079, 0.4232], ["Na", "4a", 0.3447, 0.0905, 0.5342], ["H", "4a", 0.0459, 0.2728, 0.8571], ["H", "4a", 0.1473, 0.0405, 0.3159], ["H", "4a", 0.206, 0.2256, 0.8372], ["H", "4a", 0.3812, 0.2492, 0.8915], ["B", "4a", 0.1977, 0.2181, 0.1355], ["B", "4a", 0.2868, 0.4874, 0.6909], ["B", "4a", 0.3973, 0.2387, 0.1906], ["O", "4a", 0.1187, 0.1465, 0.2502], ["O", "4a", 0.1616, 0.1682, 0.9273], ["O", "4a", 0.1956, 0.4109, 0.1528], ["O", "4a", 0.2811, 0.3139, 0.7], ["O", "4a", 0.3003, 0.1469, 0.2062], ["O", "4a", 0.3846, 0.4294, 0.2186], ["O", "4a", 0.4352, 0.2119, 1.0004], ["O", "4a", 0.4769, 0.1684, 0.3455]], "relaxed_in": "r²SCAN", "starting_structure": "a measured one from the Crystallography Open Database"}, "values": {"r²SCAN_gap_without_the_coupling_eV": 5.48, "r²SCAN_gap_with_the_coupling_eV": 5.48, "valence_top_at": "near k = (0, 0.42, 0)", "conduction_bottom_at": "Γ", "valence_spin_splitting_meV": 2, "conduction_spin_splitting_meV": 0, "conduction_spin_splitting_coefficient_α_eV_Å": "under 0.05"}, "ground_state": {"method": "r²SCAN", "program": "dft", "energy_above_hull_meV_per_atom": 1, "magnetic_order": "none"}, "notes_on_the_results": {"notes": ["Without the coupling, neither edge is a threefold level that lies clear of the other bands, so no split-off energy is given.", "Spins at the valence edge: the band's two branches lie 2.3 meV apart. The edge is a valley away from the k-points at which time reversal makes them meet, so it has no linear coefficient.", "Spins at the conduction edge: the band's two branches lie within 1 meV of each other. Near Γ they have no splitting that is linear in k, or one with a coefficient under 0.05 eV Å."]}, "run_times": {"this_property": ["r²SCAN+SOC single point with band energies (36 atoms, 30 k-points, with a search for the band edges over many further k-points): 79 s on 16 vCPUs (AMD EPYC)."]}}